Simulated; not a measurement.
{"formula": "LaVN3", "space_group": "P1", "property": "relaxed structure and formation energy", "method": {"name": "r²SCAN", "program": "dft", "known_error": "On compounds other than oxides and halides in our tests, it missed measured formation enthalpies by 0.06 eV per atom and volumes by 1.6% on average. Its competing phases and elements may have used any of our builds. Put on one zero, their energies agreed within 0.13 meV per atom in nine of ten, but about one magnetic run in fifty ended in another state."}, "notes": ["A learned potential took the relaxation's first steps, and DFT finished it. No distortion of lower symmetry was looked for, except any that an order of spins or orbitals brings, so the crystal may be unstable against one.", "The hull is built from a list of measured and predicted phases of these elements, in the same method. Most of those were relaxed by a learned potential and then loosely by DFT, which in a few left the potential's cell as it was.", "In our tests the cohesive energies of 22 transition metals missed by 0.4 eV per atom on average, and a compound carries its elements' errors in proportion.", "A label such as La1 counts that element's sites, in the structure's order.", "The formation energy is relative to double hcp La, bcc V and N₂ molecules.", "The gap in r²SCAN is typically 20 to 30% too narrow, by our tests."], "values": {"formation_energy_eV_per_atom": -1.227, "energy_above_hull_meV_per_atom": 80, "cohesive_energy_eV_per_atom": 5.82, "band_gap_eV": 1.47, "gap_is_direct": false, "least_direct_gap_eV": 1.67, "density_g_per_cm3": 5.33, "volume_Å3_per_atom": 14.44, "magnetic_order": "none", "dimensions_of_bonding": 3, "is_polar": true, "nearest_neighbours_Å": {"N–N": 1.34, "V–N": 1.69, "La–N": 2.41}, "neighbours": {"La1": "8 N at 2.48 to 2.98 Å, 5 V at 3.37 to 3.47 Å and 2 La at 3.89 Å [1 more N at 3.65 Å]", "La2": "8 N at 2.41 to 3.18 Å, 4 V (2 at 3.23, 1 at 3.44 and 1 at 3.81 Å) and 2 La at 3.89 Å", "V1": "4 N (2 at 1.69 to 1.70 and 2 at 1.98 to 2.07 Å, the nearest two 102° apart), 2 V at 2.91 and 3.23 Å and 5 La at 3.23 to 3.47 Å", "V2": "5 N (4 at 1.76 to 1.88 and 1 at 2.38 Å), 2 V at 2.91 and 3.23 Å and 3 La (1 at 3.23 and 2 at 3.44 Å) [1 more N at 3.07 Å]", "N1": "1 N at 1.34 Å, 1 V at 1.88 Å (N–N–V 94°) and 2 La at 2.67 and 2.72 Å", "N2": "1 N at 1.34 Å, 2 V at 1.76 and 2.38 Å and 2 La at 2.86 and 2.88 Å", "N3, N4 and N5": "1 V at 1.69 to 1.80 Å and 3 La at 2.41 to 2.65 Å", "N6": "3 V (1 at 1.84, 1 at 1.98 and 1 at 2.07 Å) and 2 La at 2.95 and 2.98 Å"}, "lowest_mixture_of_other_formulas": [{"formula": "La3V2N6", "space_group": "I4/mmm", "share_of_atoms": 0.733, "formation_energy_eV_per_atom": -1.533, "structure_is_from": "the Materials Project"}, {"formula": "N2", "space_group": "Pa-3", "share_of_atoms": 0.133, "formation_energy_eV_per_atom": -0.016, "structure_is_from": "the Materials Project"}, {"formula": "VN", "space_group": "P-6m2", "share_of_atoms": 0.133, "formation_energy_eV_per_atom": -1.355, "structure_is_from": "the Materials Project"}], "energy_above_that_mixture_meV_per_atom": 80}, "structure": {"cell": {"a": 3.886, "b": 5.56, "c": 7.179, "alpha": 69.41, "beta": 84.16, "gamma": 89.3}, "sites": [["La", "1a", 0, 0, 0], ["La", "1a", 0.3984, 0.6735, 0.5982], ["V", "1a", 0.5015, 0.4671, 0.0692], ["V", "1a", 0.8787, 0.1902, 0.4084], ["N", "1a", 0.1456, 0.2172, 0.6044], ["N", "1a", 0.4471, 0.2218, 0.495], ["N", "1a", 0.5132, 0.7759, 0.9066], ["N", "1a", 0.5174, 0.3007, 0.9111], ["N", "1a", 0.9206, 0.8749, 0.3935], ["N", "1a", 0.9738, 0.4281, 0.1539]], "relaxed_in": "r²SCAN", "before_relaxation": {"source": "a calculated one from the Alexandria database", "space_group": "P1", "cell": {"a": 3.907, "b": 5.571, "c": 7.229, "alpha": 69.48, "beta": 84.39, "gamma": 89.31}, "sites": [["La", "1a", 0, 0, 0], ["La", "1a", 0.4008, 0.6752, 0.6005], ["V", "1a", 0.5016, 0.4637, 0.0702], ["V", "1a", 0.8818, 0.1846, 0.4089], ["N", "1a", 0.1524, 0.2073, 0.6076], ["N", "1a", 0.4515, 0.2149, 0.5003], ["N", "1a", 0.5118, 0.7763, 0.9089], ["N", "1a", 0.5171, 0.2994, 0.9085], ["N", "1a", 0.9221, 0.8664, 0.3952], ["N", "1a", 0.9744, 0.4209, 0.1531]]}}, "notes_on_the_results": {"notes": ["Through its 8 N, La1 shares edges with 4 La and 5 V, and corners with 6 La and 2 V. Through its 8 N, La2 shares a face with 1 V, edges with 4 La and 3 V, and corners with 6 La and 1 V. Through its 4 N, V1 shares edges with 5 La, and corners with 4 V (V–N–V 99 to 147°). Through its 5 N, V2 shares a face with 1 La, edges with 3 La, and corners with 3 La and 4 V (V–N–V 99 to 139°).", "Another structure of this formula, one from the Materials Project in space group P1 too but with its atoms arranged differently, lies 28 meV per atom below the crystal. That structure has a formation energy of −1.255 eV per atom and 12.9 Å³ per atom, and is listed with 10 atoms in its primitive cell. On its own mesh of k-points, that structure's gap is 0.9 eV in r²SCAN (a full calculation, which looks between those k-points, may find it up to 1 eV narrower, or closed).", "No moments survive from a start with parallel spins.", "The band gap is indirect, from a point near k = (0.26, 0.41, 0.36) to a point near k = (0.41, −0.46, 0.01). The least direct gap lies at the zone-boundary point k = (0.5, −0.5, 0). Here k is in the reciprocal axes of the conventional cell."]}, "run_times": {"relaxation_and_ground_state": ["The learned potential PET-OMat, first guess at the structure, which DFT may not use (10 atoms): 14 s on 4 vCPUs (AMD EPYC).", "r²SCAN single point (10 atoms, 60 k-points, spin-polarised): 20 s on 4 vCPUs (AMD EPYC).", "r²SCAN single point (10 atoms, 300 k-points): 14 s on 16 vCPUs (AMD EPYC).", "r²SCAN relaxation (10 atoms, 60 k-points, 8 steps): 13 s on 16 vCPUs (AMD EPYC).", "r²SCAN single point with band energies (10 atoms, 60 k-points, bands at 261 k-points): 10 s on 16 vCPUs (AMD EPYC).", "r²SCAN single point with band energies, 2 runs (10 atoms, 60 k-points): 18 s (bands at 54 k-points) and 20 s (bands at 60 k-points) on 4 vCPUs (AMD EPYC).", "Together these used 15 vCPU-minutes."]}}